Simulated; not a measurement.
{"series": "Responses to fields and strains: Fluorite oxides with 2 Y on cation sites and 2 P on cation sites, in a cell of 32 formula units, stress-free", "what_changes": "the host", "about": "These values are gathered from the members' own records, and the series may have further members that aren't given here. A pair of members is compared in the methods that have both. The methods disagree on it if two put it in opposite orders, each by more than any stated margin, and it's otherwise too close to tell if one is within that margin. Signs are counted likewise. A percentage is null where the mean size is within the margin. Agreement between methods doesn't show that they're right.", "quantities": [{"quantity": "the polar phase's mean static permittivity", "methods_and_checks": ["DFT, for one domain at 0 K, from structures that the learned potential PET-MAD proposed. Each functional has its own relaxations. Against measurements, the static permittivity of stress-free cells in r²SCAN+rVV10 had errors of −31 to +145% (8 values) in HfO2 and its alloys and −11 to +27% (6 values) in ZrO2 and its alloys."], "members": [{"member": "Hf0.5Zr0.5O2", "r²SCAN+rVV10": 23.2, "r²SCAN": 24.3, "PBEsol": 24.5, "LDA": 23.3, "HSE06": 25.4}, {"member": "HfO2", "r²SCAN+rVV10": 25.8, "r²SCAN": 26.0, "PBEsol": 27.8, "LDA": 26.2}], "agreement": {"margin": 0.3, "all methods": {"on_each_member's_sign": {"agree": 2, "disagree": 0}, "on_each_pair's_order": {"agree": 1, "disagree": 0}}, "r²SCAN against r²SCAN+rVV10": {"on_each_member's_sign": {"agree": 2, "disagree": 0}, "on_each_pair's_order": {"agree": 1, "disagree": 0}, "mean_difference": 0.65, "mean_absolute_difference_as_percent_of_the_mean_size": 2.7, "mean_absolute_difference_in_changes_between_members_as_percent_of_their_mean_size": 34.6}, "PBEsol against r²SCAN+rVV10": {"on_each_member's_sign": {"agree": 2, "disagree": 0}, "on_each_pair's_order": {"agree": 1, "disagree": 0}, "mean_difference": 1.65, "mean_absolute_difference_as_percent_of_the_mean_size": 6.7, "mean_absolute_difference_in_changes_between_members_as_percent_of_their_mean_size": 26.9}, "LDA against r²SCAN+rVV10": {"on_each_member's_sign": {"agree": 2, "disagree": 0}, "on_each_pair's_order": {"agree": 1, "disagree": 0}, "mean_difference": 0.25, "mean_absolute_difference_as_percent_of_the_mean_size": 1.0, "mean_absolute_difference_in_changes_between_members_as_percent_of_their_mean_size": 11.5}}}, {"quantity": "the polar phase's e33, in C/m²", "methods_and_checks": ["DFT, for one domain at 0 K, from structures that the learned potential PET-MAD proposed. Each functional has its own relaxations. Signs are for an axis along the polarisation, as counted from the fluorite structure. This quantity wasn't checked against measurements in HfO2 or ZrO2."], "members": [{"member": "Hf0.5Zr0.5O2", "r²SCAN+rVV10": -0.79, "r²SCAN": -0.71, "PBEsol": -0.65, "LDA": -0.88, "HSE06": -1.08}, {"member": "HfO2", "r²SCAN+rVV10": -1.86, "r²SCAN": -1.52, "PBEsol": -1.79, "LDA": -1.86}], "agreement": {"margin": 0.015, "all methods": {"on_each_member's_sign": {"agree": 2, "disagree": 0}, "on_each_pair's_order": {"agree": 1, "disagree": 0}}, "r²SCAN against r²SCAN+rVV10": {"on_each_member's_sign": {"agree": 2, "disagree": 0}, "on_each_pair's_order": {"agree": 1, "disagree": 0}, "mean_difference": 0.21, "mean_absolute_difference_as_percent_of_the_mean_size": 15.8, "mean_absolute_difference_in_changes_between_members_as_percent_of_their_mean_size": 24.3}, "PBEsol against r²SCAN+rVV10": {"on_each_member's_sign": {"agree": 2, "disagree": 0}, "on_each_pair's_order": {"agree": 1, "disagree": 0}, "mean_difference": 0.105, "mean_absolute_difference_as_percent_of_the_mean_size": 7.9, "mean_absolute_difference_in_changes_between_members_as_percent_of_their_mean_size": 6.5}, "LDA against r²SCAN+rVV10": {"on_each_member's_sign": {"agree": 2, "disagree": 0}, "on_each_pair's_order": {"agree": 1, "disagree": 0}, "mean_difference": -0.045, "mean_absolute_difference_as_percent_of_the_mean_size": 3.4, "mean_absolute_difference_in_changes_between_members_as_percent_of_their_mean_size": 8.4}}}, {"quantity": "the polar phase's d33 with its plane clamped, in pm/V", "methods_and_checks": ["DFT, for one domain at 0 K, from structures that the learned potential PET-MAD proposed. Each functional has its own relaxations. Signs are for an axis along the polarisation, as counted from the fluorite structure. This quantity wasn't checked against measurements in HfO2 or ZrO2."], "members": [{"member": "Hf0.5Zr0.5O2", "r²SCAN+rVV10": -2.3, "r²SCAN": -2.07, "PBEsol": -1.93, "LDA": -2.57, "HSE06": -3.52}, {"member": "HfO2", "r²SCAN+rVV10": -5.64, "r²SCAN": -4.51, "PBEsol": -5.51, "LDA": -5.72}], "agreement": {"margin": 0.05, "all methods": {"on_each_member's_sign": {"agree": 2, "disagree": 0}, "on_each_pair's_order": {"agree": 1, "disagree": 0}}, "r²SCAN against r²SCAN+rVV10": {"on_each_member's_sign": {"agree": 2, "disagree": 0}, "on_each_pair's_order": {"agree": 1, "disagree": 0}, "mean_difference": 0.68, "mean_absolute_difference_as_percent_of_the_mean_size": 17.1, "mean_absolute_difference_in_changes_between_members_as_percent_of_their_mean_size": 26.9}, "PBEsol against r²SCAN+rVV10": {"on_each_member's_sign": {"agree": 2, "disagree": 0}, "on_each_pair's_order": {"agree": 1, "disagree": 0}, "mean_difference": 0.25, "mean_absolute_difference_as_percent_of_the_mean_size": 6.3, "mean_absolute_difference_in_changes_between_members_as_percent_of_their_mean_size": 7.2}, "LDA against r²SCAN+rVV10": {"on_each_member's_sign": {"agree": 2, "disagree": 0}, "on_each_pair's_order": {"agree": 1, "disagree": 0}, "mean_difference": -0.175, "mean_absolute_difference_as_percent_of_the_mean_size": 4.4, "mean_absolute_difference_in_changes_between_members_as_percent_of_their_mean_size": 5.7}}}, {"quantity": "the tetragonal phase's mean static permittivity", "methods_and_checks": ["DFT, for one domain at 0 K, from structures that the learned potential PET-MAD proposed. Each functional has its own relaxations. Against measurements, the static permittivity of stress-free cells in r²SCAN+rVV10 had errors of −31 to +145% (8 values) in HfO2 and its alloys and −11 to +27% (6 values) in ZrO2 and its alloys."], "members": [{"member": "Hf0.5Zr0.5O2", "note": "In every method the tetragonal cell has distorted with the cell's own period, and only 50 to 57% of the Hf and Zr that could have eight bonds keep them. That can halve its permittivity. The tetragonal phase's ions don't respond linearly to fields of ±1 MV/cm in r²SCAN+rVV10, so its linear values may hold only for much smaller ones.", "r²SCAN+rVV10": 39.3, "r²SCAN": 35.8, "PBEsol": 36.3, "LDA": 34.8, "HSE06": 32.9}, {"member": "HfO2", "note": "In every method the tetragonal cell has distorted with the cell's own period, and only 46 to 54% of the Hf and Zr that could have eight bonds keep them. That can halve its permittivity.", "r²SCAN+rVV10": 30.7, "r²SCAN": 30.7, "PBEsol": 32.1, "LDA": 33.5, "HSE06": 29.5}], "agreement": {"margin": 0.3, "all methods": {"on_each_member's_sign": {"agree": 2, "disagree": 0}, "on_each_pair's_order": {"agree": 1, "disagree": 0}}, "r²SCAN against r²SCAN+rVV10": {"on_each_member's_sign": {"agree": 2, "disagree": 0}, "on_each_pair's_order": {"agree": 1, "disagree": 0}, "mean_difference": -1.75, "mean_absolute_difference_as_percent_of_the_mean_size": 5.0, "mean_absolute_difference_in_changes_between_members_as_percent_of_their_mean_size": 40.7}, "PBEsol against r²SCAN+rVV10": {"on_each_member's_sign": {"agree": 2, "disagree": 0}, "on_each_pair's_order": {"agree": 1, "disagree": 0}, "mean_difference": -0.8, "mean_absolute_difference_as_percent_of_the_mean_size": 6.3, "mean_absolute_difference_in_changes_between_members_as_percent_of_their_mean_size": 51.2}, "LDA against r²SCAN+rVV10": {"on_each_member's_sign": {"agree": 2, "disagree": 0}, "on_each_pair's_order": {"agree": 1, "disagree": 0}, "mean_difference": -0.85, "mean_absolute_difference_as_percent_of_the_mean_size": 10.4, "mean_absolute_difference_in_changes_between_members_as_percent_of_their_mean_size": 84.9}, "HSE06 against r²SCAN+rVV10": {"on_each_member's_sign": {"agree": 2, "disagree": 0}, "on_each_pair's_order": {"agree": 1, "disagree": 0}, "mean_difference": -3.8, "mean_absolute_difference_as_percent_of_the_mean_size": 10.9, "mean_absolute_difference_in_changes_between_members_as_percent_of_their_mean_size": 60.5}}}, {"quantity": "the monoclinic phase's mean static permittivity", "methods_and_checks": ["DFT, for one domain at 0 K, from structures that the learned potential PET-MAD proposed. Each functional has its own relaxations. Against measurements, the static permittivity of stress-free cells in r²SCAN+rVV10 had errors of −31 to +145% (8 values) in HfO2 and its alloys and −11 to +27% (6 values) in ZrO2 and its alloys."], "members": [{"member": "Hf0.5Zr0.5O2", "r²SCAN+rVV10": 18.0, "r²SCAN": 18.6, "PBEsol": 18.9, "LDA": 17.7, "HSE06": 18.1}, {"member": "HfO2", "r²SCAN+rVV10": 17.0, "r²SCAN": 17.5, "PBEsol": 17.9, "LDA": 16.8, "HSE06": 17.1}], "agreement": {"margin": 0.2, "all methods": {"on_each_member's_sign": {"agree": 2, "disagree": 0}, "on_each_pair's_order": {"agree": 1, "disagree": 0}}, "r²SCAN against r²SCAN+rVV10": {"on_each_member's_sign": {"agree": 2, "disagree": 0}, "on_each_pair's_order": {"agree": 1, "disagree": 0}, "mean_difference": 0.55, "mean_absolute_difference_as_percent_of_the_mean_size": 3.1, "mean_absolute_difference_in_changes_between_members_as_percent_of_their_mean_size": 10.0}, "PBEsol against r²SCAN+rVV10": {"on_each_member's_sign": {"agree": 2, "disagree": 0}, "on_each_pair's_order": {"agree": 1, "disagree": 0}, "mean_difference": 0.9, "mean_absolute_difference_as_percent_of_the_mean_size": 5.1, "mean_absolute_difference_in_changes_between_members_as_percent_of_their_mean_size": 0.0}, "LDA against r²SCAN+rVV10": {"on_each_member's_sign": {"agree": 2, "disagree": 0}, "on_each_pair's_order": {"agree": 1, "disagree": 0}, "mean_difference": -0.25, "mean_absolute_difference_as_percent_of_the_mean_size": 1.4, "mean_absolute_difference_in_changes_between_members_as_percent_of_their_mean_size": 10.0}, "HSE06 against r²SCAN+rVV10": {"on_each_member's_sign": {"agree": 2, "disagree": 0}, "on_each_pair's_order": {"agree": 1, "disagree": 0}, "mean_difference": 0.1, "mean_absolute_difference_as_percent_of_the_mean_size": 0.6, "mean_absolute_difference_in_changes_between_members_as_percent_of_their_mean_size": 0.0}}}]}